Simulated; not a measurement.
{"material": "R32 Ni₃Se₂(10-11) on P6/mmm NdGa₂(10-12)", "family": "joints between two conductors", "design": {"substrate": "NdGa2", "film": "Ni3Se2", "fit": 1}, "method": "One abrupt interface between two stoichiometric slabs in vacuum, at 0 K, with the film strained to the substrate. Indices are on the axes of each space group's standard setting. Each crystal was relaxed beforehand in r²SCAN+rVV10 in VASP. The learned potential PET-MAD ranked its faces and endings, and with D3 chose the arrangement, and but for magnetic metals and some other magnets set the film's thinning and inner displacements and each slab's far face, which DFT holds as they are. r²SCAN+rVV10 in our DFT code (PAW, 480 eV, dipole correction) relaxed up to 6 Å on each side of the interface, and the same atoms of each slab alone, for up to three pairs of endings. The values are those of the pair with the highest work of separation less the cost of its two cuts, which is the potential's less what the bare slabs gain in DFT.", "check_against_measurements": {"summary": "The works were compared with published values for 30 pairs. The 6 pairs of solid elements, whose values rest on estimated surface energies, were 0.27 J/m² off (root mean square), but the 24 of a metal on a carbide, nitride or boride, mostly measured as liquid drops and then raised by 28% (the median by which the solid metals' calculated surface energies exceed their liquids' measured surface tensions), were 1.3 J/m² too high on average, and their differences hardly beat predicting none (1.15 against 1.26 J/m²). The work functions of 41 faces, nearly all of elements, were 0.31 eV off, and 0.11 eV too low on average. Works between other compounds, and the distance, are unchecked. About a fifth of the library was added after this comparison: most of its magnets, ordered alloys and semimetals, every crystal of over 24 atoms, and those with Pr, Nd or a noble gas.", "properties": {"work of separation": {"bar": "missed, with an error in a change of 1.18 J/m², against a bar of 0.45 and 1.44 for predicting no change", "least_change_taken_as_resolved": "1.45 J/m²"}, "contact potential": {"bar": "missed, with an error in a change of 0.41 eV, against a bar of 0.30 and 0.82 for predicting no change", "least_change_taken_as_resolved": "0.45 eV"}}}, "warnings": ["The 4f electrons of Nd are held in the core, as for a trivalent atom, by pslibrary's PAW files with an added f projector that was set by agreement with VASP.", "Nothing tests how far the two crystals would react in time, or whether this interface could be grown. Other faces, endings or oxygen contents can give very different values."], "caution": "Some of these results are doubtful; see the notes after them.", "substrate": {"formula": "NdGa2", "space_group": "P6/mmm", "lattice_lengths_A": [4.232, 4.232, 4.293], "face": "(10-12)", "cells_in_the_ending": 1, "outer_planes_before_relaxing": "Nd, Ga at 0.6 Å, Ga at 1.2 Å, Nd at 1.9 Å", "on_the_relaxed_bare_face": "each element's outermost atom lies at a depth of 0.0 Å for Nd and 0.6 Å for Ga", "bare_work_function_eV": 2.78}, "film": {"formula": "Ni3Se2", "space_group": "R32", "lattice_lengths_A": [5.96, 5.96, 7.173], "face": "(10-11)", "cells_in_the_ending": 1, "outer_planes_before_relaxing": "NiSe, Ni at 1.1 Å, NiSe at 2.1 Å", "on_the_relaxed_bare_face": "each element's outermost atom lies at a depth of 0.0 Å for Se and 0.3 Å for Ni", "note": "The lattice lengths are the unstrained crystal's, and the bare levels the strained film's.", "bare_work_function_eV": 4.63}, "fit": "2 cells of Ni₃Se₂(10-11) on 1 of NdGa₂(10-12), with [1-10-1] along [1-210], in 35.9 Å² and 51 atoms; the film is strained by +1.8% and +0.6% in the plane and −1.0% along its normal", "values": {"work_of_separation_J_per_m2": 2.63, "shortest_distance_across_A": 2.35, "contact_potential_eV": 1.85}, "standard_errors": {}, "definitions": {"work_of_separation_J_per_m2": "The energy to part the interface into two relaxed slabs, with the film still strained.", "shortest_distance_across_A": "The shortest distance between an atom of the substrate and one of the film.", "contact_potential_eV": "The film's work function less the substrate's, on the bare faces that join."}, "search": ["the learned potential PET-MAD, with D3's dispersion, relaxed 32 placings of 2 pairs of endings, and has a work of separation of 2.71 J/m² for this one", "NdGa₂ ends, before relaxing and in one cell of its face, in Nd, Ga at 0.6 Å, Ga at 1.2 Å, Nd at 1.9 Å", "Ni₃Se₂ ends, before relaxing and in one cell of its face, in NiSe, Ni at 1.1 Å, NiSe at 2.1 Å", "Ni₃Se₂ is chiral, and the search may have laid it in either hand", "the potential has no spin, and was given La in place of Nd"], "other_endings": ["in the same DFT with NdGa₂ ending in Ga, Ga at 0.6 Å, Nd at 1.2 Å, Ga at 1.9 Å, which ranks 0.98 J/m² behind: contact potential +0.33 eV and work of separation 1.64 J/m², with a bare work function of 4.30 eV for NdGa₂ and Ni–Ga nearest across (its joined cell's furthest atom, of Ga, moved 0.37 Å)"], "bonding": "shortest distance across 2.35 Å (Ni–Ga, the film's atom first); contacts within 1.17 times their covalent radii and 0.7 Å of both atoms' shortest: Ni–Ga 5.6 per nm² at 2.35–2.42 Å, Se–Nd 16.7 per nm² at 3.01–3.31 Å, Ni–Nd 5.6 per nm² at 3.08–3.14 Å", "structure": {"cell_A": [[4.232, 0.0, 0.0], [0.0, 8.495, 0.0], [0.0, 0.0, 38.4]], "symbols": "Ga Ga Nd Ga Ga Nd Ga Ga Nd Ga Ga Nd Ga Ga Nd Ga Ga Nd Ga Ga Nd Se Ni Ni Ni Se Se Ni Ni Ni Se Se Ni Ni Ni Se Se Ni Ni Ni Se Se Ni Ni Ni Se Se Ni Ni Ni Se", "substrate_atoms": 21, "positions_from_the_learned_potential_A": [[2.11, 8.28, 7.22], [4.23, 0.94, 7.77], [4.23, 6.35, 7.95], [4.23, 3.21, 8.78], [2.11, 4.3, 9.42], [2.12, 1.25, 10.04], [2.11, 6.59, 10.32], [4.23, 7.54, 11.19], [0.0, 4.41, 11.85], [4.23, 1.15, 12.52], [2.12, 2.2, 13.14], [2.12, 7.5, 13.76], [2.11, 4.37, 14.31], [4.23, 5.29, 15.15], [0.01, 2.13, 15.63], [4.22, 7.53, 16.17], [2.11, 8.46, 17.02], [2.12, 5.4, 17.64], [2.12, 2.23, 17.91], [0.01, 3.45, 18.56], [4.21, 8.35, 19.57], [4.15, 4.13, 31.18], [3.25, 2.03, 30.88], [2.05, 4.09, 30.05], [4.18, 0.78, 28.97], [2.01, 1.94, 28.95], [4.22, 3.94, 26.94], [3.14, 1.85, 26.92], [2.1, 3.98, 25.88], [4.2, 0.78, 24.88], [2.04, 1.87, 24.83], [0.03, 3.98, 22.76], [3.19, 1.85, 22.82], [2.12, 3.99, 21.57], [4.21, 5.16, 20.32], [2.1, 1.74, 20.71], [4.15, 8.38, 31.18], [3.25, 6.28, 30.88], [2.05, 8.34, 30.05], [4.18, 5.03, 28.97], [2.01, 6.19, 28.95], [4.22, 8.19, 26.94], [3.14, 6.09, 26.92], [2.1, 8.23, 25.88], [4.21, 5.04, 24.86], [2.09, 6.1, 24.8], [0.03, 8.17, 22.84], [3.2, 6.05, 22.69], [2.14, 8.2, 21.84], [0.0, 2.7, 20.76], [2.08, 6.22, 20.56]], "relaxed_positions_A": [[2.11, 8.28, 7.22], [4.23, 0.94, 7.77], [4.23, 6.35, 7.95], [4.23, 3.21, 8.78], [2.11, 4.3, 9.42], [2.12, 1.25, 10.04], [2.11, 6.59, 10.32], [4.23, 7.54, 11.19], [0.0, 4.41, 11.85], [4.23, 1.15, 12.52], [2.12, 2.2, 13.14], [2.12, 7.5, 13.76], [2.12, 4.33, 14.33], [4.24, 5.33, 15.03], [0.0, 2.12, 15.55], [4.24, 7.46, 16.23], [2.12, 8.52, 16.89], [2.13, 5.41, 17.52], [2.12, 2.28, 17.79], [0.01, 3.49, 18.42], [4.23, 8.39, 19.41], [4.11, 4.18, 31.07], [3.2, 2.08, 30.77], [2.01, 4.14, 29.94], [4.14, 0.83, 28.86], [1.97, 1.99, 28.84], [4.18, 3.99, 26.83], [3.1, 1.9, 26.81], [2.05, 4.03, 25.77], [4.16, 0.82, 24.77], [2.01, 1.92, 24.72], [0.03, 4.03, 22.64], [3.19, 1.87, 22.71], [2.11, 4.04, 21.46], [4.22, 5.21, 20.12], [2.11, 1.75, 20.62], [4.11, 8.43, 31.07], [3.2, 6.33, 30.77], [2.01, 8.39, 29.94], [4.14, 5.08, 28.86], [1.97, 6.24, 28.84], [4.18, 8.24, 26.83], [3.1, 6.14, 26.81], [2.05, 8.28, 25.77], [4.17, 5.09, 24.75], [2.05, 6.15, 24.69], [0.02, 8.2, 22.71], [3.19, 6.07, 22.56], [2.15, 8.2, 21.69], [-0.0, 2.75, 20.64], [2.1, 6.26, 20.41]], "largest_force_eV_per_A": 0.035}, "notes_on_the_results": {"warnings": ["The joined cell has rearranged, moving an atom of Ni in Ni₃Se₂ by 2.0 Å, and another search could end elsewhere."]}, "run_times": ["structure search with the learned potential PET-MAD and D3 (51 atoms): 113 s on 16 vCPUs (Intel Xeon).", "r²SCAN+rVV10 relaxation of a slab in our DFT code, 5 runs (21 to 51 atoms): 46 to 140 s each on 16 vCPUs (AMD EPYC, Intel Xeon).", "r²SCAN+rVV10 single point of a slab in our DFT code, 5 runs (21 to 51 atoms): 23 to 217 s each on 16 vCPUs (AMD EPYC, Intel Xeon)."]}